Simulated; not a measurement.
{"series": "surface segregation, as the face changes (dopant: In; crystal: Si; cover: none)", "what_changes": "the face", "about": "These values are gathered from the members' own records, and the series may have further members that aren't given here. A pair of members is compared in the methods that have both. The methods disagree on it if two put it in opposite orders, each by more than any stated margin, and it's otherwise too close to tell if one is within that margin. Signs are counted likewise. A percentage is null where the mean size is within the margin. Agreement between methods doesn't show that they're right.", "quantities": [{"quantity": "the segregation energy from a deep layer to the lowest site in the outermost layer of the atoms that it replaces, with any cover left in place, in eV", "methods_and_checks": ["Plane-wave PAW DFT on slabs in the DFT code, with no zero-point terms. The structures were relaxed with r²SCAN+rVV10, and any other method is a single point on those. This sort of step missed our check against measurements. Against 6 measured segregation enthalpies on Si(001) and Ge(001), r²SCAN+rVV10 was off by 0.29 eV on average (53% of their mean size), and too low in 4. On the same structures the error was 0.30 eV (53%) in HSE06-D3(BJ), 0.26 eV (47%) in rev-vdW-DF2, 0.28 eV (51%) in RPBE. Of 9 differences over 0.3 eV between those cases, r²SCAN+rVV10 had the right sign in 8, and was off by 0.39 eV (72%) on average. The references are all one laboratory's, from growth that may not have reached equilibrium, and no compound was checked. RPBE has no dispersion term, so can put a state that dispersion binds, as it does a large adsorbed molecule, far too high. The methods' agreement is therefore also counted without it. "], "members": [{"member": "(001)-2×1", "note": "Its own record lists a doubt.", "r²SCAN+rVV10": -1.74, "HSE06-D3(BJ)": -1.8, "rev-vdW-DF2": -1.55, "RPBE": -1.61}, {"member": "(001)-2×1 in a cell of four dimers", "note": "Its own record lists a doubt.", "r²SCAN+rVV10": -1.58, "HSE06-D3(BJ)": -1.71, "rev-vdW-DF2": -1.43, "RPBE": -1.41}, {"member": "(111)-2×2 with adatoms", "note": "Its own record lists a doubt. Its deep reference's carrier is trapped far from the dopant, so the value depends on that depth.", "r²SCAN+rVV10": -1.92, "HSE06-D3(BJ)": -1.98, "rev-vdW-DF2": -1.96, "RPBE": -2.06}], "agreement": {"margin": 0.03, "all methods but RPBE": {"on_each_member's_sign": {"agree": 3, "disagree": 0}, "on_each_pair's_order": {"agree": 3, "disagree": 0}}, "all methods": {"on_each_member's_sign": {"agree": 3, "disagree": 0}, "on_each_pair's_order": {"agree": 3, "disagree": 0}}, "HSE06-D3(BJ) against r²SCAN+rVV10": {"on_each_member's_sign": {"agree": 3, "disagree": 0}, "on_each_pair's_order": {"agree": 3, "disagree": 0}, "mean_difference": -0.0833, "mean_absolute_difference_as_percent_of_the_mean_size": 4.8, "mean_absolute_difference_in_changes_between_members_as_percent_of_their_mean_size": 20.6}, "rev-vdW-DF2 against r²SCAN+rVV10": {"on_each_member's_sign": {"agree": 3, "disagree": 0}, "on_each_pair's_order": {"agree": 3, "disagree": 0}, "mean_difference": 0.1, "mean_absolute_difference_as_percent_of_the_mean_size": 7.3, "mean_absolute_difference_in_changes_between_members_as_percent_of_their_mean_size": 67.6}, "RPBE against r²SCAN+rVV10": {"on_each_member's_sign": {"agree": 3, "disagree": 0}, "on_each_pair's_order": {"agree": 3, "disagree": 0}, "mean_difference": 0.0533, "mean_absolute_difference_as_percent_of_the_mean_size": 8.4, "mean_absolute_difference_in_changes_between_members_as_percent_of_their_mean_size": 91.2}}}, {"quantity": "the segregation energy from a deep layer to the lowest site in the second outermost layer of the atoms that it replaces, with any cover left in place, in eV", "methods_and_checks": ["Plane-wave PAW DFT on slabs in the DFT code, with no zero-point terms. The structures were relaxed with r²SCAN+rVV10, and any other method is a single point on those. This sort of step missed our check against measurements. Against 6 measured segregation enthalpies on Si(001) and Ge(001), r²SCAN+rVV10 was off by 0.29 eV on average (53% of their mean size), and too low in 4. On the same structures the error was 0.30 eV (53%) in HSE06-D3(BJ), 0.26 eV (47%) in rev-vdW-DF2, 0.28 eV (51%) in RPBE. Of 9 differences over 0.3 eV between those cases, r²SCAN+rVV10 had the right sign in 8, and was off by 0.39 eV (72%) on average. The references are all one laboratory's, from growth that may not have reached equilibrium, and no compound was checked. RPBE has no dispersion term, so can put a state that dispersion binds, as it does a large adsorbed molecule, far too high. The methods' agreement is therefore also counted without it. "], "members": [{"member": "(001)-2×1", "note": "Its own record lists a doubt.", "r²SCAN+rVV10": -1.02, "HSE06-D3(BJ)": -1.05, "rev-vdW-DF2": -0.9, "RPBE": -0.94}, {"member": "(001)-2×1 in a cell of four dimers", "note": "Its own record lists a doubt.", "r²SCAN+rVV10": -0.91, "HSE06-D3(BJ)": -1.01, "rev-vdW-DF2": -0.77, "RPBE": -0.77}, {"member": "(111)-2×2 with adatoms", "note": "Its own record lists a doubt. Its deep reference's carrier is trapped far from the dopant, so the value depends on that depth.", "r²SCAN+rVV10": -1.27, "HSE06-D3(BJ)": -1.39, "rev-vdW-DF2": -1.16, "RPBE": -1.22}], "agreement": {"margin": 0.03, "all methods but RPBE": {"on_each_member's_sign": {"agree": 3, "disagree": 0}, "on_each_pair's_order": {"agree": 3, "disagree": 0}}, "all methods": {"on_each_member's_sign": {"agree": 3, "disagree": 0}, "on_each_pair's_order": {"agree": 3, "disagree": 0}}, "HSE06-D3(BJ) against r²SCAN+rVV10": {"on_each_member's_sign": {"agree": 3, "disagree": 0}, "on_each_pair's_order": {"agree": 3, "disagree": 0}, "mean_difference": -0.0833, "mean_absolute_difference_as_percent_of_the_mean_size": 7.8, "mean_absolute_difference_in_changes_between_members_as_percent_of_their_mean_size": 25.0}, "rev-vdW-DF2 against r²SCAN+rVV10": {"on_each_member's_sign": {"agree": 3, "disagree": 0}, "on_each_pair's_order": {"agree": 3, "disagree": 0}, "mean_difference": 0.123, "mean_absolute_difference_as_percent_of_the_mean_size": 11.6, "mean_absolute_difference_in_changes_between_members_as_percent_of_their_mean_size": 8.3}, "RPBE against r²SCAN+rVV10": {"on_each_member's_sign": {"agree": 3, "disagree": 0}, "on_each_pair's_order": {"agree": 3, "disagree": 0}, "mean_difference": 0.09, "mean_absolute_difference_as_percent_of_the_mean_size": 8.4, "mean_absolute_difference_in_changes_between_members_as_percent_of_their_mean_size": 25.0}}}]}